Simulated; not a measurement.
{"material": "amorphous SiO₂/largely crystalline HfO₂ with an oxide layer of 75% Bi and 25% La", "family": "dipole layers between amorphous silica and largely crystalline hafnia", "design": {"dopant": "La", "codopant": "Bi", "share": 75}, "added_cations_1e14_per_cm2": {"Bi": 5.44, "La": 1.81}, "method": "Learned potentials made this structure. NEP89 quenched the two films, and PET-MAD relaxed them, and then, with every mass set to 25 u, melted the middle of the stack at 5000 K, held it at 3200 K for 4.5 ps, cooled it to 1400 K in 9 ps and then to 100 K, and relaxed it. r²SCAN at 500 eV (PAW, Γ point, dipole correction) then relaxed it for up to 12 steps, towards 0.12 eV/Å. Atoms tagged 0 stayed where the potentials put them, and those tagged 2 moved as one body. The undoped stacks' and crystalline oxides' values were calculated beforehand in the DFT code, with the same PAW files. A threshold shift is the vacuum step of a blank, which is the same stack with a layer of HfO₂, less this stack's.", "check_against_measurements": "This method missed its check: for six elements, differences between mean shifts were 0.32 V off, where 0.25 was allowed and predicting no change gives 0.44. That supports a large change's direction, and not its size. The other quantities are unchecked. No measured shift was compared for Bi.", "limits": "There is no silicon channel, gate metal or fixed charge, and the layer was put at the interface by hand. The potentials have no explicit long-range electrostatics. PET-MAD's energies favour large dipoles more than r²SCAN's do, so it probably exaggerates differences between layers. The slab's free faces can set its gap. The melt's height is fixed by an assumed volume for each oxide, which the added thickness mostly repeats.", "note": "This is one small glass. Its step scatters from glass to glass by 0.6 to 1.2 V, depending on the layer, so only the mean of many is a prediction. A state's shares are as the DFT code divides it among the atoms, and another division would give other shares.", "zero_of_the_shifts": "The blank only adds HfO₂ to HfO₂, which should shift nothing, yet its vacuum step lies 0.26 ± 0.05 V from that of the stack with no layer, for an unknown cause. So the zero of these shifts is unsure by about that much, and those from the blank were mostly more negative than the measured ones.", "threshold_shift_of_all_cells_V": {"mean": -0.705, "standard_error": 0.06, "cells": 126, "mean_from_the_stack_with_no_layer": -0.448}, "r2SCAN": {"vacuum_step_hafnia_less_silica_eV": -0.233, "slab_gap_eV": 2.195, "highest_filled_state_shares": {"O": 0.94, "Si": 0.0, "Hf": 0.04, "Bi": 0.01, "La": 0.0}, "lowest_empty_state_shares": {"O": 0.41, "Si": 0.03, "Hf": 0.0, "Bi": 0.51, "La": 0.05}, "threshold_shift_V": -0.783, "largest_force_left_eV_per_angstrom": 0.041, "dopants": {"Bi": {"effective_coordination_number": 3.18, "oxygen_bond_angstrom": 2.153, "share_of_its_oxygens_on_Si": 0.61, "share_of_its_oxygens_on_Hf": 0.39}, "La": {"effective_coordination_number": 5.02, "oxygen_bond_angstrom": 2.388, "share_of_its_oxygens_on_Si": 0.27, "share_of_its_oxygens_on_Hf": 0.64}}, "Si_O_Si_bridges": 40, "oxygens_on_one_Si": 16, "O_O_bonds": 0}, "structure_from_the_learned_potentials": {"cell_angstrom": [10.5, 10.5, 30.0], "elements": "O Si O O O Si Si Si Si O O Si O O O O Si O O O O O O Si O Si O O O O O Si O O O O Si O O Si O O Si O Si Si O O O Si Si Si Si O Si Si O Si O O O Si Si O O O O O O O O O O Hf O O O Hf Hf Hf O O O Hf O O O O Hf Hf Hf Hf O Hf Hf O O O O O Hf Hf O O O Hf Hf Hf O O O O O O O Hf O O O O O O O Hf O O Hf Hf Hf O O Hf O O O O Hf O O O O O O Hf Bi O O O O O O O Bi Bi O O Bi Bi La O O O Bi La", "tags": "10011101111111000001100011010111011110101011100001010001110100000111000122221112212121111111212211222121222122221112111221121212211122112211221211111111111111111111", "positions_angstrom": [[2.623, 8.91, 11.872], [4.524, 10.298, 5.967], [1.972, 4.996, 6.513], [3.357, 10.473, 9.986], [3.565, 6.937, 13.189], [7.325, 5.339, 13.943], [3.104, 3.962, 7.083], [3.598, 2.0, 17.249], [6.219, 7.903, 10.329], [1.034, 9.036, 9.938], [3.914, 1.378, 18.744], [2.028, 9.976, 10.787], [2.886, 2.038, 12.888], [7.225, 3.808, 10.73], [4.598, 0.019, 7.605], [3.506, 0.895, 5.304], [0.924, 6.164, 6.978], [7.426, 4.479, 6.36], [9.435, 8.549, 8.677], [3.422, 0.796, 16.18], [7.35, 8.896, 10.936], [1.912, 10.171, 6.909], [0.801, 6.593, 8.548], [9.848, 1.529, 6.311], [8.046, 0.243, 12.566], [9.176, 7.355, 15.506], [3.828, 8.836, 5.743], [6.549, 1.09, 10.54], [4.62, 3.964, 6.416], [6.066, 5.856, 13.01], [4.71, 2.848, 10.156], [0.112, 7.735, 9.536], [3.237, 8.404, 8.262], [5.887, 2.67, 12.564], [2.042, 8.211, 17.097], [4.803, 9.502, 13.392], [1.723, 2.316, 11.84], [7.57, 10.186, 7.56], [7.113, 1.623, 19.029], [2.565, 8.672, 6.787], [1.284, 0.815, 11.288], [9.697, 3.078, 6.718], [6.063, 2.565, 10.999], [5.039, 7.724, 11.409], [4.05, 8.406, 12.548], [2.15, 1.126, 6.187], [9.974, 0.565, 7.624], [9.91, 5.659, 6.594], [6.497, 2.114, 6.947], [3.57, 4.009, 10.103], [7.138, 0.727, 6.377], [7.698, 0.022, 11.026], [8.919, 4.444, 7.066], [8.658, 4.427, 8.685], [4.135, 9.626, 8.89], [7.225, 4.868, 9.47], [5.515, 8.814, 9.212], [4.442, 5.576, 12.778], [6.092, 4.233, 8.562], [0.411, 3.115, 12.415], [2.488, 2.455, 7.083], [8.942, 10.105, 8.443], [6.124, 3.7, 7.019], [1.508, 7.546, 6.304], [8.492, 1.073, 5.532], [6.914, 6.436, 9.866], [8.854, 0.262, 9.921], [10.293, 6.918, 10.921], [3.309, 4.565, 8.548], [6.03, 0.002, 5.431], [0.724, 1.404, 5.454], [2.181, 3.305, 10.585], [3.537, 2.729, 22.878], [5.287, 3.845, 23.159], [0.04, 5.255, 22.678], [5.28, 5.216, 24.628], [1.684, 4.134, 21.008], [7.046, 0.15, 20.55], [7.006, 5.552, 20.521], [7.04, 1.262, 24.269], [7.037, 0.006, 22.687], [0.05, 6.864, 18.979], [1.786, 10.466, 24.641], [1.926, 9.901, 16.004], [7.034, 7.979, 22.87], [5.335, 9.386, 20.946], [1.734, 9.382, 21.037], [10.426, 4.138, 19.08], [1.69, 8.117, 19.35], [5.36, 2.808, 19.441], [0.036, 5.545, 20.576], [1.578, 2.931, 19.264], [3.525, 5.256, 22.678], [8.758, 2.793, 19.543], [8.79, 3.844, 23.162], [8.784, 5.219, 24.629], [1.861, 1.367, 20.54], [5.37, 4.11, 21.051], [8.792, 10.466, 24.639], [5.287, 10.467, 24.642], [5.284, 9.097, 23.169], [3.486, 5.458, 20.565], [3.534, 0.005, 22.685], [5.21, 6.56, 20.44], [0.039, 2.729, 22.88], [3.53, 6.507, 24.263], [1.787, 3.846, 23.166], [0.041, 0.238, 20.55], [0.039, 0.007, 22.681], [0.033, 7.981, 22.873], [5.291, 2.409, 24.689], [1.779, 7.66, 24.693], [8.752, 4.124, 21.05], [8.763, 6.646, 20.811], [8.788, 1.361, 20.944], [3.538, 1.26, 24.269], [10.368, 1.647, 18.983], [1.79, 6.682, 20.857], [3.542, 3.913, 19.296], [1.79, 2.409, 24.696], [5.285, 7.657, 24.691], [7.782, 6.428, 15.16], [4.934, 2.994, 17.112], [7.032, 6.51, 24.258], [8.888, 8.182, 16.899], [7.03, 5.255, 22.674], [3.595, 0.157, 20.541], [8.785, 9.097, 23.165], [0.039, 1.258, 24.269], [8.682, 5.146, 13.069], [2.193, 2.799, 17.334], [8.832, 8.0, 19.26], [7.041, 2.73, 22.875], [8.78, 7.659, 24.69], [3.358, 9.323, 19.073], [0.165, 0.119, 16.045], [1.783, 9.097, 23.166], [3.532, 7.98, 22.879], [6.734, 4.126, 14.84], [3.908, 4.512, 13.857], [1.784, 5.217, 24.64], [8.788, 2.41, 24.696], [8.8, 9.319, 20.982], [0.033, 6.511, 24.263], [2.651, 6.2, 16.726], [9.245, 8.394, 14.23], [0.021, 9.401, 19.021], [7.285, 9.421, 18.906], [7.281, 10.481, 15.483], [7.036, 4.093, 19.05], [7.262, 6.718, 18.772], [1.925, 9.022, 14.341], [7.126, 9.274, 13.828], [6.279, 4.932, 16.806], [5.292, 1.383, 20.84], [4.064, 5.128, 11.214], [4.532, 2.505, 14.102], [9.705, 4.478, 11.397], [0.734, 7.544, 13.294], [0.061, 6.551, 15.342], [3.073, 6.546, 18.757], [4.781, 6.479, 16.619], [8.771, 10.459, 16.947], [5.305, 8.076, 18.647]]}, "structure_after_r2SCAN": {"cell_angstrom": [10.5, 10.5, 30.0], "elements": "O Si O O O Si Si Si Si O O Si O O O O Si O O O O O O Si O Si O O O O O Si O O O O Si O O Si O O Si O Si Si O O O Si Si Si Si O Si Si O Si O O O Si Si O O O O O O O O O O Hf O O O Hf Hf Hf O O O Hf O O O O Hf Hf Hf Hf O Hf Hf O O O O O Hf Hf O O O Hf Hf Hf O O O O O O O Hf O O O O O O O Hf O O Hf Hf Hf O O Hf O O O O Hf O O O O O O Hf Bi O O O O O O O Bi Bi O O Bi Bi La O O O Bi La", "tags": "10011101111111000001100011010111011110101011100001010001110100000111000122221112212121111111212211222121222122221112111221121212211122112211221211111111111111111111", "positions_angstrom": [[2.612, 8.868, 11.913], [4.524, 10.298, 5.967], [1.972, 4.996, 6.513], [3.365, 10.437, 10.013], [3.537, 6.849, 13.191], [7.184, 5.117, 14.036], [3.104, 3.962, 7.083], [3.361, 1.784, 17.371], [6.198, 7.869, 10.335], [1.057, 8.989, 9.927], [3.653, 1.114, 18.852], [2.033, 9.914, 10.805], [2.876, 1.964, 12.851], [7.212, 3.732, 10.712], [4.598, 0.019, 7.605], [3.506, 0.895, 5.304], [0.924, 6.164, 6.978], [7.426, 4.479, 6.36], [9.435, 8.549, 8.677], [3.242, 0.598, 16.274], [7.35, 8.857, 10.9], [1.912, 10.171, 6.909], [0.801, 6.593, 8.548], [9.848, 1.529, 6.311], [8.023, 0.182, 12.568], [9.053, 7.132, 15.553], [3.828, 8.836, 5.743], [6.511, 1.033, 10.552], [4.62, 3.964, 6.416], [5.988, 5.699, 13.055], [4.695, 2.817, 10.128], [0.096, 7.716, 9.552], [3.237, 8.404, 8.262], [5.819, 2.628, 12.562], [1.843, 7.914, 17.206], [4.774, 9.402, 13.458], [1.705, 2.238, 11.82], [7.57, 10.186, 7.56], [6.816, 1.346, 19.198], [2.565, 8.672, 6.787], [1.258, 0.745, 11.273], [9.697, 3.078, 6.718], [6.022, 2.51, 11.004], [5.036, 7.692, 11.429], [4.028, 8.325, 12.583], [2.15, 1.126, 6.187], [9.974, 0.565, 7.624], [9.91, 5.659, 6.594], [6.497, 2.114, 6.947], [3.537, 3.961, 10.098], [7.138, 0.727, 6.377], [7.678, -0.021, 11.027], [8.919, 4.444, 7.066], [8.658, 4.427, 8.685], [4.135, 9.626, 8.89], [7.224, 4.837, 9.483], [5.496, 8.781, 9.211], [4.367, 5.458, 12.814], [6.092, 4.233, 8.562], [0.374, 2.998, 12.417], [2.488, 2.455, 7.083], [8.942, 10.105, 8.443], [6.124, 3.7, 7.019], [1.508, 7.546, 6.304], [8.492, 1.073, 5.532], [6.899, 6.394, 9.896], [8.83, 0.259, 9.92], [10.246, 6.925, 10.935], [3.309, 4.565, 8.548], [6.03, 0.002, 5.431], [0.724, 1.404, 5.454], [2.151, 3.232, 10.56], [3.235, 2.461, 23.027], [4.985, 3.578, 23.309], [-0.262, 4.988, 22.827], [4.978, 4.949, 24.778], [1.38, 3.857, 21.145], [6.754, -0.131, 20.693], [6.712, 5.272, 20.678], [6.738, 0.995, 24.418], [6.735, -0.262, 22.836], [-0.242, 6.581, 19.125], [1.484, 10.199, 24.79], [1.817, 9.636, 16.153], [6.732, 7.712, 23.019], [5.039, 9.111, 21.072], [1.429, 9.105, 21.177], [10.131, 3.857, 19.223], [1.393, 7.835, 19.5], [5.068, 2.534, 19.597], [-0.262, 5.265, 20.726], [1.288, 2.652, 19.399], [3.223, 4.989, 22.827], [8.465, 2.504, 19.701], [8.488, 3.577, 23.312], [8.482, 4.952, 24.779], [1.576, 1.089, 20.661], [5.081, 3.836, 21.196], [8.49, 10.199, 24.788], [4.985, 10.2, 24.792], [4.982, 8.83, 23.319], [3.184, 5.174, 20.726], [3.232, -0.263, 22.835], [4.918, 6.275, 20.592], [-0.263, 2.462, 23.029], [3.228, 6.24, 24.412], [1.485, 3.579, 23.315], [-0.254, -0.046, 20.7], [-0.263, -0.261, 22.831], [-0.269, 7.713, 23.022], [4.989, 2.142, 24.838], [1.477, 7.392, 24.842], [8.445, 3.854, 21.189], [8.462, 6.38, 20.956], [8.497, 1.092, 21.1], [3.236, 0.992, 24.418], [10.071, 1.358, 19.129], [1.488, 6.412, 21.012], [3.241, 3.628, 19.46], [1.488, 2.142, 24.845], [4.983, 7.389, 24.84], [7.669, 6.213, 15.209], [4.681, 2.802, 17.256], [6.73, 6.242, 24.408], [8.721, 7.923, 16.958], [6.728, 4.988, 22.823], [3.299, -0.106, 20.689], [8.483, 8.83, 23.315], [-0.263, 0.991, 24.419], [8.544, 4.839, 13.174], [1.932, 2.546, 17.465], [8.537, 7.715, 19.407], [6.739, 2.463, 23.024], [8.478, 7.392, 24.839], [3.046, 9.07, 19.207], [0.054, -0.168, 16.178], [1.481, 8.83, 23.315], [3.23, 7.713, 23.028], [6.531, 3.931, 14.923], [3.796, 4.391, 13.87], [1.482, 4.95, 24.789], [8.486, 2.142, 24.845], [8.511, 9.048, 21.122], [-0.269, 6.244, 24.412], [2.419, 5.883, 16.891], [9.148, 8.206, 14.302], [-0.272, 9.122, 19.155], [7.006, 9.138, 19.043], [7.281, 10.354, 15.489], [6.729, 3.826, 19.178], [6.98, 6.424, 18.89], [1.881, 8.832, 14.448], [7.104, 9.191, 13.826], [6.115, 4.705, 16.978], [4.984, 1.112, 20.991], [3.997, 5.061, 11.234], [4.488, 2.401, 14.135], [9.604, 4.346, 11.493], [0.666, 7.442, 13.348], [-0.059, 6.335, 15.353], [2.78, 6.261, 18.919], [4.552, 6.156, 16.823], [8.665, 10.178, 17.058], [5.005, 7.81, 18.849]]}, "run_times": ["melt and quench of 2 cells with the learned potential PET-MAD, 64 runs (164 atoms): 2,636 to 8,797 s each on 4 vCPUs (AMD EPYC, Intel Xeon).", "r²SCAN relaxation, 127 runs (164 atoms): 116 to 1,249 s each on 16 vCPUs (AMD EPYC, Intel Xeon).", "HSE06 single point, 4 runs (164 atoms): 659 to 1,110 s each on 16 vCPUs (Intel Xeon)."]}